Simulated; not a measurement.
{"formula": "Sc2NiP", "space_group": "P2_1/m", "property": "magnetic ground state among collinear orders", "method": {"name": "r²SCAN", "program": "dft", "known_error": "On metals with no moment on V to Ni or in an f shell in our tests, it told rightly whether a magnet has a net moment or is an antiferromagnet in 4 of 7, gave moments to 7 of 18 that have no magnetic order, and made weak magnets' moments several times too large. Its competing phases and elements may have used any of our builds. Put on one zero, their energies agreed within 0.13 meV per atom in nine of ten, but about one magnetic run in fifty ended in another state."}, "notes": ["The moments are spins alone, and a site's is that within a sphere whose radius is about 0.4 of its atom's shortest bond.", "A label such as Sc1 counts that element's sites, in the structure's order.", "The crystal lies 37 meV per atom above another structure of this formula, one from Alexandria in space group Amm2."], "caution": "Some of these results are doubtful; see the notes after them.", "values": {"magnetic_order": "antiferromagnetic", "kind_of_order_is_decided_in_this_method": true, "net_moment_μB_per_formula_unit": 0.0, "site_moments_μB": {"Sc1": [0.12, -0.12], "Sc2": [0.05, -0.05], "Ni": [0.08, -0.08]}, "list_of_orders": [{"order": "the ground state's order", "energy_meV_per_magnetic_atom": -5.5}, {"order": "parallel spins", "energy_meV_per_magnetic_atom": 0}, {"order": "no moments", "energy_meV_per_magnetic_atom": 3.2}]}, "structure": {"cell": {"a": 5.199, "b": 3.724, "c": 7.453, "beta": 111.48}, "sites": [["Sc", "2e", 0.2215, 0.25, 0.4158], ["Sc", "2e", 0.2173, 0.25, 0.9422], ["Ni", "2e", 0.6298, 0.25, 0.7808], ["P", "2e", 0.6577, 0.25, 0.2907]], "relaxed_in": "r²SCAN", "starting_structure": "a calculated one from the Alexandria database"}, "ground_state": {"method": "r²SCAN", "program": "dft", "energy_above_hull_meV_per_atom": 37}, "notes_on_the_results": {"notes": ["By their coarse meshes of k-points, the list's energies can be several meV off.", "Spins are opposed in all of the Ni–Sc1 pairs at 2.65 Å and in all at 2.77 Å. Only some starts reach its moments, and DFT often gives such a metal moments that the real one lacks, so this one's may not be real.", "This is the lowest state found from seven collinear starts. The list's distances and energies, per magnetic atom, are from rougher runs with fewer k-points, on the structure relaxed from parallel spins. With the two compared states relaxed and with the full k-points, this state lies 5.8 meV per magnetic atom below parallel spins. The atoms that count as magnetic here are half of the Sc and all of the Ni."]}}